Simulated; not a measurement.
{"material": "amorphous SiO₂/largely crystalline HfO₂ with an oxide layer of 75% Y and 25% Ti", "family": "dipole layers between amorphous silica and largely crystalline hafnia", "design": {"dopant": "Ti", "codopant": "Y", "share": 75}, "added_cations_1e14_per_cm2": {"Ti": 1.81, "Y": 5.44}, "method": "Learned potentials made this structure. NEP89 quenched the two films, and PET-MAD relaxed them, and then, with every mass set to 25 u, melted the middle of the stack at 5000 K, held it at 3200 K for 4.5 ps, cooled it to 1400 K in 9 ps and then to 100 K, and relaxed it. r²SCAN at 500 eV (PAW, Γ point, dipole correction) then relaxed it for up to 12 steps, towards 0.12 eV/Å. Atoms tagged 0 stayed where the potentials put them, and those tagged 2 moved as one body. The undoped stacks' and crystalline oxides' values were calculated beforehand in the DFT code, with the same PAW files. A threshold shift is the vacuum step of a blank, which is the same stack with a layer of HfO₂, less this stack's.", "check_against_measurements": "This method missed its check: for six elements, differences between mean shifts were 0.32 V off, where 0.25 was allowed and predicting no change gives 0.44. That supports a large change's direction, and not its size. The other quantities are unchecked. Measured with Ti alone, in other stacks: about +0.25 V for 1 nm of its oxide (Maeng et al., Applied Physics Letters 96, 082905, 2010). Measured with Y alone, in other stacks: −0.14 V for 0.1 nm of its oxide, and −0.22 V for 0.7 nm (Zheng et al., IEEE Transactions on Electron Devices, 2022).", "limits": "There is no silicon channel, gate metal or fixed charge, and the layer was put at the interface by hand. The potentials have no explicit long-range electrostatics. PET-MAD's energies favour large dipoles more than r²SCAN's do, so it probably exaggerates differences between layers. The slab's free faces can set its gap. The melt's height is fixed by an assumed volume for each oxide, which the added thickness mostly repeats.", "note": "This is one small glass. Its step scatters from glass to glass by 0.6 to 1.2 V, depending on the layer, so only the mean of many is a prediction. A state's shares are as the DFT code divides it among the atoms, and another division would give other shares.", "zero_of_the_shifts": "The blank only adds HfO₂ to HfO₂, which should shift nothing, yet its vacuum step lies 0.26 ± 0.05 V from that of the stack with no layer, for an unknown cause. So the zero of these shifts is unsure by about that much, and those from the blank were mostly more negative than the measured ones. This layer's mean shift is negative from the blank and positive from the stack with no layer, so the calculation doesn't show which way it moves a threshold.", "threshold_shift_of_all_cells_V": {"mean": -0.217, "standard_error": 0.07, "cells": 128, "mean_from_the_stack_with_no_layer": 0.047}, "r2SCAN": {"vacuum_step_hafnia_less_silica_eV": -1.082, "slab_gap_eV": 3.489, "highest_filled_state_shares": {"Si": 0.0, "O": 0.94, "Hf": 0.05, "Y": 0.0, "Ti": 0.0}, "lowest_empty_state_shares": {"Si": 0.01, "O": 0.2, "Hf": 0.04, "Y": 0.01, "Ti": 0.74}, "threshold_shift_V": -0.612, "largest_force_left_eV_per_angstrom": 0.284, "dopants": {"Ti": {"effective_coordination_number": 4.53, "oxygen_bond_angstrom": 1.88, "share_of_its_oxygens_on_Si": 0.44, "share_of_its_oxygens_on_Hf": 0.22}, "Y": {"effective_coordination_number": 5.23, "oxygen_bond_angstrom": 2.26, "share_of_its_oxygens_on_Si": 0.48, "share_of_its_oxygens_on_Hf": 0.41}}, "Si_O_Si_bridges": 41, "oxygens_on_one_Si": 14, "O_O_bonds": 0}, "structure_from_the_learned_potentials": {"cell_angstrom": [10.5, 10.5, 29.0], "elements": "Si O O O O O Si O O O O O Si Si O Si O O O Si O O O Si O Si Si Si O O Si Si O Si Si Si O O O Si Si O Si O O Si O O O O O Si O Si O O O O Si O Si O Si O O O O O O O O O O O O O O O Hf Hf O O O O O Hf Hf Hf Hf O O O O O O O Hf O Hf Hf O Hf O Hf Hf O O O O O Hf O O O O O O Hf O O O Hf O O Hf Hf O Hf O O Hf O Hf Hf O Hf O O O O O O Hf Hf O O O O O Y Y O O O O O Ti Y Ti Y Y O Y O O", "tags": "110111110011111110000100100001110110001000001000001010101010001011100111111222121221212111212211212222212221112112122112121111122212212211122211111111111111111111111", "positions_angstrom": [[0.171, 1.065, 11.505], [7.605, 8.334, 16.32], [5.498, 1.942, 7.683], [4.695, 8.621, 11.751], [9.17, 0.624, 12.016], [3.504, 8.049, 9.616], [2.5, 6.832, 9.292], [10.088, 5.877, 14.395], [8.62, 5.064, 6.584], [3.021, 6.167, 7.89], [3.41, 1.051, 12.364], [7.137, 4.718, 11.641], [4.966, 7.943, 10.302], [6.514, 3.515, 12.578], [3.883, 5.472, 12.949], [1.413, 7.565, 15.705], [4.179, 5.365, 15.732], [2.45, 4.68, 5.68], [6.457, 4.384, 7.912], [3.416, 8.642, 6.144], [3.221, 0.674, 7.323], [7.974, 5.833, 9.277], [1.993, 8.897, 6.94], [6.089, 3.212, 6.861], [8.995, 0.714, 14.68], [8.752, 9.887, 7.206], [2.376, 6.126, 6.375], [6.188, 8.374, 7.695], [5.011, 3.895, 5.857], [3.898, 1.562, 9.801], [2.757, 4.96, 11.886], [3.981, 2.156, 11.331], [9.232, 0.253, 5.906], [7.093, 6.033, 10.659], [8.167, 0.952, 13.325], [0.744, 7.982, 7.467], [3.233, 3.182, 7.676], [9.786, 8.64, 7.378], [1.036, 7.502, 9.0], [7.53, 5.58, 7.699], [8.826, 3.444, 6.485], [0.48, 1.343, 7.523], [0.002, 1.269, 5.964], [3.533, 9.895, 5.114], [2.528, 5.871, 10.567], [3.462, 3.5, 6.077], [7.404, 2.807, 6.013], [4.726, 8.61, 7.078], [8.807, 0.345, 8.525], [3.287, 2.171, 5.17], [3.276, 3.264, 14.296], [3.953, 1.818, 8.225], [0.881, 10.092, 11.532], [2.821, 0.724, 5.717], [3.041, 3.476, 11.345], [9.991, 2.781, 5.557], [5.49, 2.639, 11.662], [9.069, 2.975, 8.027], [4.27, 4.587, 14.342], [6.768, 6.92, 7.277], [9.789, 1.638, 8.584], [0.836, 6.633, 6.537], [0.648, 6.378, 13.281], [7.237, 9.408, 7.031], [5.497, 6.386, 10.37], [10.439, 1.758, 10.048], [0.81, 2.143, 12.506], [3.229, 7.18, 5.463], [1.272, 0.677, 5.203], [7.575, 7.4, 11.393], [7.66, 2.49, 13.119], [6.04, 8.666, 9.288], [1.13, 0.329, 17.975], [8.538, 5.626, 16.432], [9.023, 1.956, 20.184], [10.144, 5.403, 23.837], [2.087, 5.409, 23.876], [7.655, 3.661, 22.068], [0.088, 3.748, 19.765], [0.939, 0.153, 23.457], [1.376, 3.657, 17.982], [10.182, 3.652, 21.88], [2.088, 8.902, 23.876], [3.971, 3.399, 18.166], [4.889, 5.415, 23.818], [5.117, 0.012, 19.704], [3.52, 8.908, 22.342], [10.38, 0.203, 19.729], [5.223, 7.08, 19.788], [6.389, 8.862, 20.043], [4.89, 1.914, 23.82], [1.04, 9.063, 19.924], [10.181, 7.155, 21.88], [4.93, 7.16, 21.859], [4.172, 7.572, 17.998], [6.32, 1.69, 19.688], [8.772, 5.41, 22.364], [9.186, 7.23, 18.454], [8.772, 1.911, 22.364], [0.94, 7.155, 23.458], [7.657, 7.162, 22.068], [6.18, 0.163, 23.451], [4.889, 8.912, 23.816], [2.564, 1.962, 18.602], [0.941, 3.654, 23.459], [2.401, 0.155, 22.058], [4.929, 3.658, 21.863], [1.832, 0.224, 14.365], [3.78, 8.876, 20.183], [6.414, 5.397, 19.981], [6.182, 3.662, 23.451], [9.271, 3.595, 18.082], [9.03, 9.108, 20.233], [7.329, 5.412, 23.881], [1.09, 1.929, 20.011], [2.404, 3.658, 22.061], [10.144, 8.911, 23.836], [2.477, 8.97, 18.452], [10.402, 8.278, 15.821], [2.091, 1.904, 23.876], [8.875, 0.219, 18.122], [6.182, 7.162, 23.448], [1.105, 5.338, 20.157], [6.121, 9.922, 17.812], [5.555, 8.36, 16.693], [7.893, 5.422, 18.465], [3.81, 1.91, 20.239], [3.521, 1.907, 22.344], [7.332, 1.914, 23.886], [7.654, 0.164, 22.07], [5.226, 3.665, 19.701], [7.329, 8.914, 23.882], [3.52, 5.41, 22.344], [7.862, 8.828, 18.589], [2.401, 7.158, 22.057], [8.772, 8.913, 22.362], [3.672, 0.226, 18.274], [9.073, 5.29, 20.146], [3.924, 5.421, 19.992], [4.928, 0.161, 21.863], [10.149, 1.904, 23.832], [10.18, 0.151, 21.877], [0.174, 7.088, 19.826], [7.916, 2.043, 18.556], [6.6, 7.081, 18.164], [8.374, 7.835, 13.835], [1.381, 5.035, 12.747], [2.303, 8.71, 16.393], [6.744, 3.685, 18.195], [9.219, 8.726, 11.934], [10.453, 4.346, 16.155], [7.108, 10.273, 13.018], [0.18, 7.282, 12.059], [1.717, 7.477, 14.063], [5.798, 4.123, 13.906], [1.673, 7.132, 18.514], [1.924, 2.042, 13.965], [0.201, 0.173, 15.883], [8.857, 7.235, 15.465], [2.68, 9.522, 12.709], [6.281, 8.373, 13.274], [0.767, 2.411, 15.352], [2.972, 5.396, 17.739], [1.408, 6.027, 16.238], [4.947, 8.625, 14.886]]}, "structure_after_r2SCAN": {"cell_angstrom": [10.5, 10.5, 29.0], "elements": "Si O O O O O Si O O O O O Si Si O Si O O O Si O O O Si O Si Si Si O O Si Si O Si Si Si O O O Si Si O Si O O Si O O O O O Si O Si O O O O Si O Si O Si O O O O O O O O O O O O O O O Hf Hf O O O O O Hf Hf Hf Hf O O O O O O O Hf O Hf Hf O Hf O Hf Hf O O O O O Hf O O O O O O Hf O O O Hf O O Hf Hf O Hf O O Hf O Hf Hf O Hf O O O O O O Hf Hf O O O O O Y Y O O O O O Ti Y Ti Y Y O Y O O", "tags": "110111110011111110000100100001110110001000001000001010101010001011100111111222121221212111212211212222212221112112122112121111122212212211122211111111111111111111111", "positions_angstrom": [[0.28, 1.042, 11.474], [7.802, 8.464, 15.834], [5.498, 1.942, 7.683], [4.908, 8.696, 11.722], [9.341, 0.49, 12.089], [3.522, 8.047, 9.702], [2.535, 6.831, 9.3], [10.257, 6.033, 14.097], [8.62, 5.064, 6.584], [3.021, 6.167, 7.89], [3.624, 1.07, 12.348], [7.262, 4.819, 11.559], [5.037, 7.969, 10.295], [6.728, 3.557, 12.446], [4.154, 5.409, 12.792], [1.693, 7.69, 15.474], [4.417, 5.425, 15.551], [2.45, 4.68, 5.68], [6.457, 4.384, 7.912], [3.416, 8.642, 6.144], [3.221, 0.674, 7.323], [8.062, 5.862, 9.222], [1.993, 8.897, 6.94], [6.089, 3.212, 6.861], [9.071, 1.038, 14.703], [8.752, 9.887, 7.206], [2.376, 6.126, 6.375], [6.188, 8.374, 7.695], [5.011, 3.895, 5.857], [3.985, 1.505, 9.785], [2.967, 4.909, 11.809], [4.18, 2.142, 11.283], [9.232, 0.253, 5.906], [7.19, 6.114, 10.596], [8.311, 1.116, 13.292], [0.744, 7.982, 7.467], [3.233, 3.182, 7.676], [9.786, 8.64, 7.378], [1.065, 7.515, 9.002], [7.53, 5.58, 7.699], [8.826, 3.444, 6.485], [0.48, 1.343, 7.523], [0.002, 1.269, 5.964], [3.533, 9.895, 5.114], [2.648, 5.781, 10.489], [3.462, 3.5, 6.077], [7.404, 2.807, 6.013], [4.726, 8.61, 7.078], [8.807, 0.345, 8.525], [3.287, 2.171, 5.17], [3.536, 3.251, 14.198], [3.953, 1.818, 8.225], [1.069, 10.112, 11.378], [2.821, 0.724, 5.717], [3.189, 3.42, 11.28], [9.991, 2.781, 5.557], [5.685, 2.671, 11.546], [9.069, 2.975, 8.027], [4.524, 4.571, 14.216], [6.768, 6.92, 7.277], [9.789, 1.638, 8.584], [0.836, 6.633, 6.537], [0.914, 6.433, 13.054], [7.237, 9.408, 7.031], [5.593, 6.429, 10.304], [10.415, 1.75, 10.051], [0.956, 2.144, 12.409], [3.229, 7.18, 5.463], [1.272, 0.677, 5.203], [7.725, 7.491, 11.26], [8.012, 2.654, 12.834], [6.055, 8.722, 9.264], [1.499, 0.436, 17.666], [8.816, 5.802, 16.095], [9.377, 2.117, 19.79], [10.526, 5.575, 23.471], [2.469, 5.581, 23.51], [8.037, 3.833, 21.702], [0.434, 3.889, 19.383], [1.321, 0.326, 23.091], [1.697, 3.761, 17.618], [10.563, 3.825, 21.513], [2.47, 9.075, 23.51], [4.305, 3.563, 17.85], [5.27, 5.587, 23.452], [5.478, 0.193, 19.34], [3.901, 9.08, 21.975], [10.749, 0.359, 19.389], [5.571, 7.25, 19.436], [6.744, 9.031, 19.704], [5.272, 2.086, 23.453], [1.389, 9.214, 19.622], [10.563, 7.327, 21.514], [5.312, 7.332, 21.493], [4.487, 7.733, 17.704], [6.698, 1.857, 19.341], [9.154, 5.583, 21.998], [9.499, 7.41, 18.086], [9.153, 2.083, 21.998], [1.321, 7.328, 23.092], [8.039, 7.335, 21.702], [6.562, 0.335, 23.085], [5.271, 9.084, 23.449], [2.922, 2.108, 18.239], [1.322, 3.827, 23.092], [2.783, 0.327, 21.692], [5.311, 3.83, 21.497], [1.982, 0.241, 14.199], [4.136, 9.069, 19.831], [6.763, 5.574, 19.61], [6.563, 3.834, 23.085], [9.595, 3.756, 17.712], [9.375, 9.282, 19.866], [7.711, 5.585, 23.515], [1.462, 2.084, 19.662], [2.785, 3.83, 21.695], [10.526, 9.083, 23.47], [2.81, 9.144, 18.134], [10.69, 8.408, 15.626], [2.473, 2.076, 23.51], [9.273, 0.36, 17.734], [6.563, 7.335, 23.082], [1.472, 5.489, 19.69], [6.51, 10.135, 17.48], [5.819, 8.553, 16.396], [8.217, 5.592, 18.106], [4.185, 2.048, 19.87], [3.902, 2.08, 21.978], [7.714, 2.086, 23.52], [8.035, 0.336, 21.703], [5.588, 3.822, 19.342], [7.711, 9.086, 23.516], [3.901, 5.582, 21.978], [8.198, 9.005, 18.246], [2.782, 7.33, 21.69], [9.153, 9.086, 21.996], [4.046, 0.383, 17.886], [9.441, 5.468, 19.774], [4.274, 5.594, 19.673], [5.31, 0.333, 21.496], [10.531, 2.077, 23.466], [10.561, 0.323, 21.511], [0.492, 7.244, 19.456], [8.251, 2.186, 18.158], [6.934, 7.28, 17.801], [8.87, 8.21, 13.471], [1.642, 5.018, 12.748], [2.662, 8.805, 16.077], [7.086, 3.839, 17.848], [9.619, 8.644, 11.489], [10.729, 4.448, 15.803], [7.024, 10.699, 13.148], [0.542, 7.191, 11.713], [1.922, 7.586, 13.807], [6.047, 4.066, 13.828], [1.947, 7.342, 18.123], [2.172, 2.04, 13.797], [0.335, 0.326, 15.704], [9.164, 7.407, 15.132], [2.918, 9.522, 12.621], [6.662, 8.679, 13.134], [1.026, 2.453, 15.172], [3.214, 5.532, 17.492], [1.656, 6.131, 15.931], [5.153, 8.628, 14.607]]}, "run_times": ["melt and quench of 2 cells with the learned potential PET-MAD, 64 runs (165 atoms): 2,120 to 9,281 s each on 4 vCPUs (AMD EPYC, Intel Xeon).", "r²SCAN relaxation, 128 runs (165 atoms): 113 to 1,138 s each on 16 vCPUs (AMD EPYC, Intel Xeon).", "HSE06 single point, 4 runs (165 atoms): 720 to 931 s each on 16 vCPUs (Intel Xeon)."]}